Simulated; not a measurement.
{"formula": "Na2MnO2", "space_group": "C2/c", "property": "relaxed structure and formation energy", "method": {"name": "r²SCAN+U (U = 1.7 eV on Mn)", "program": "dft", "known_error": "On oxides and halides with a U in our tests, it missed measured formation enthalpies by 0.03 eV per atom and volumes by 1% on average. Its competing phases and elements may have used any of our builds. Put on one zero, their energies agreed within 0.13 meV per atom in nine of ten, but about one magnetic run in fifty ended in another state."}, "notes": ["A learned potential took the relaxation's first steps, and DFT finished it. No distortion of lower symmetry was looked for, except any that an order of spins or orbitals brings, so the crystal may be unstable against one.", "The hull is built from a list of measured and predicted phases of these elements, in the same method. Most of those were relaxed by a learned potential and then loosely by DFT, which in a few left the potential's cell as it was.", "The energies of the metals with a U, and of O₂, F₂ and Cl₂, each have a shift that is fitted to measured formation enthalpies.", "A label such as Na1 counts that element's sites, in the structure's order.", "The formation energy is relative to bcc Na, Mn's fitted energy and O₂'s fitted energy.", "Its gap is called direct or indirect in the zone of the magnetic cell, which is twice as large as the crystal's primitive cell and folds its bands.", "In our tests on oxides of divalent Mn or Ni, the gap in r²SCAN with a U was mostly too narrow, by up to 1.8 eV.", "r²SCAN+U can choose the wrong magnetic order, or give one to a crystal that really has none."], "caution": "Some of these results are doubtful; see the notes after them.", "values": {"formation_energy_eV_per_atom": -1.681, "energy_above_hull_meV_per_atom": 0, "band_gap_eV": 1.53, "gap_is_direct": true, "least_direct_gap_eV": 1.53, "density_g_per_cm3": 3.32, "volume_Å3_per_atom": 13.29, "magnetic_order": "antiferromagnetic", "kind_of_order_is_decided_in_this_method": true, "net_moment_μB_per_formula_unit": 0.0, "dimensions_of_bonding": 3, "is_polar": false, "nearest_neighbours_Å": {"Mn–O": 2.04, "Na–O": 2.21}, "neighbours": {"Na1": "6 O (2 at 2.37, 2 at 2.44 and 2 at 2.97 Å), 2 Mn at 2.92 Å and 2 Na at 2.98 Å [NaO₆ octahedron, uneven bonds, angles 76 to 106°]", "Na2": "6 O (2 at 2.36, 2 at 2.51 and 2 at 2.95 Å) and 2 Na at 2.92 Å", "Na3": "5 O at 2.31 to 2.82 Å and 1 Na at 2.72 Å", "Na4": "4 O at 2.21 to 2.44 Å [NaO₄, with angles of 87 to 123°]", "Mn1 and Mn2": "4 O at 2.04 to 2.09 Å [MnO₄, with angles of 101 to 134°]", "O1 and O3": "2 Mn at 2.04 to 2.09 Å and 5 Na (4 at 2.21 to 2.59 and 1 at 2.95 to 2.97 Å)", "O2": "2 Mn at 2.06 Å (165° apart) and 5 Na (4 at 2.28 to 2.44 and 1 at 2.82 Å)"}, "shortest_distances_of_other_pairs_Å": {"Na–Mn": 2.8, "Mn–Mn": 3.58}, "lowest_mixture_of_other_formulas": [{"formula": "Na2Mn2O3", "space_group": "P4_32_12", "share_of_atoms": 0.583, "formation_energy_eV_per_atom": -1.788}, {"formula": "Na14Mn2O9", "space_group": "P-3", "share_of_atoms": 0.417, "formation_energy_eV_per_atom": -1.527}], "energy_above_that_mixture_meV_per_atom": -1}, "structure": {"cell": {"a": 12.446, "b": 11.942, "c": 6.082, "beta": 118.1}, "sites": [["Na", "4e", 0, 0.0621, 0.25], ["Na", "4e", 0, 0.8049, 0.25], ["Na", "8f", 0.1037, 0.4263, 0.7281], ["Na", "8f", 0.1987, 0.2045, 0.2605], ["Mn", "4e", 0, 0.3191, 0.25], ["Mn", "8f", 0.2114, 0.0789, 0.743], ["O", "8f", 0.1021, 0.3855, 0.0981], ["O", "8f", 0.1138, 0.2142, 0.533], ["O", "8f", 0.1615, 0.0574, 0.0146]], "relaxed_in": "r²SCAN+U (U = 1.7 eV on Mn)", "before_relaxation": {"source": "a calculated one from the Materials Project", "space_group": "C2/c", "cell": {"a": 12.455, "b": 11.797, "c": 6.084, "beta": 118.71}, "sites": [["Na", "4e", 0, 0.062, 0.25], ["Na", "4e", 0, 0.8009, 0.25], ["Na", "8f", 0.1038, 0.4274, 0.7281], ["Na", "8f", 0.1991, 0.2032, 0.2636], ["Mn", "4e", 0, 0.3209, 0.25], ["Mn", "8f", 0.2106, 0.0787, 0.7432], ["O", "8f", 0.1019, 0.3818, 0.0959], ["O", "8f", 0.113, 0.2138, 0.5316], ["O", "8f", 0.163, 0.0566, 0.0129]]}}, "notes_on_the_results": {"notes": ["Through its 4 to 6 O, each Na shares faces with 0 to 2 Na, edges with 3 to 7 Na and 2 to 5 Mn, and corners with 8 to 11 Na (Na–O–Na 97 to 168°) and 2 to 4 Mn. Through its 4 O, Mn1 shares edges with 7 Na, and corners with 6 Na and 4 Mn (Mn–O–Mn 131 to 165°). Through its 4 O, Mn2 shares edges with 6 Na, and corners with 8 Na and 4 Mn (Mn–O–Mn 123 to 165°).", "Another structure of this formula, one built by analogy in space group Immm, lies 22 meV per atom above the crystal.", "Not all of this formula's structures in our list were calculated, and another may lie nearer to the crystal in energy than the one that is 22 meV per atom higher.", "The relaxed crystal is itself among the listed phases, one from the Materials Project, and the Materials Project or the COD lists a sample in its space group.", "Occupations of the d shells' natural orbitals, out of 1 for each spin, with U = 1.7 eV on Mn: Mn1, majority 1.00 × 2, 0.99, 0.98, 0.96 and minority 0.11, 0.09, 0.08, 0.06, 0.05; Mn2, majority 1.00 × 2, 0.99, 0.98 × 2 and minority 0.09 × 3, 0.05 × 2."]}, "run_times": {"relaxation_and_ground_state": ["The learned potential PET-OMat, first guess at the structure, which DFT may not use (30 atoms): 10 s on 4 vCPUs (AMD EPYC).", "r²SCAN+U single point, 25 runs (spin-polarised): from 10 s (30 atoms, 24 k-points) to 57 s (30 atoms, 32 k-points, light settings) on 16 vCPUs, summing to 8.6 min.", "r²SCAN+U search for the lowest filling of the orbitals (30 atoms, 12 k-points, spin-polarised, light settings): 93 s on 4 vCPUs (AMD EPYC).", "r²SCAN+U relaxation, 2 runs (spin-polarised, 5 steps): 32 s (30 atoms, 45 k-points) and 46 s (60 atoms, 12 k-points) on 16 vCPUs (AMD EPYC).", "r²SCAN+U single point with band energies, 2 runs (60 atoms, 54 k-points, spin-polarised): 84 s (bands at 33 k-points) and 2.1 min (bands at 60 k-points) on 16 vCPUs (AMD EPYC).", "Together these used 3.7 vCPU-hours."]}}